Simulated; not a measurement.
{"material": "amorphous Sn₄₈Zn₃₇Ge₁₅ oxide", "nominal_atomic_percent": {"Ge": 5.7, "O": 61.98, "Sn": 18.25, "Zn": 14.07}, "how_its_cells_were_made": "The learned potential PET-MAD-S 1.6 cooled 6 melts of about 100 atoms (starting temperature 3200 to 3900 K) at 70 to 86 K/ps, with its pressure corrected to DFT's, to 45% of their starting temperature, and then to 300 K in a few ps. VASP, in r²SCAN+rVV10 without spin, then relaxed each glass's atoms and volume at 0 K. Springs kept the hot anions from pairing. So fast a quench leaves more disorder than a real glass has, and the composition may really crystallise or unmix.", "cell": "Number 5 of 6. One cell's values scatter about the glass's.", "atoms_in_the_cell": {"Ge": 6, "O": 62, "Sn": 18, "Zn": 14}, "structure": {"method": "A learned potential's quench, last relaxed in r²SCAN+rVV10 by our DFT code.", "cubic_cell_side_angstrom": 10.732, "positions_angstrom": {"Ge": [[3.64, 5.0, 1.0], [6.42, 5.64, 8.44], [8.12, 1.8, 2.35], [10.33, 9.09, 10.68], [5.36, 3.11, 5.92], [0.69, 1.92, 7.49]], "O": [[3.43, 0.33, 4.23], [8.02, 5.56, 7.69], [3.48, 8.09, 3.79], [0.91, 8.5, 9.58], [10.62, 10.7, 10.1], [6.31, 7.1, 4.77], [1.55, 8.55, 6.54], [6.38, 9.1, 0.64], [8.84, 10.67, 6.59], [3.32, 5.64, 2.6], [0.64, 7.3, 3.97], [0.06, 4.72, 2.39], [10.61, 4.99, 5.95], [2.68, 5.99, 5.55], [7.11, 8.5, 7.16], [1.58, 0.95, 1.97], [3.39, 8.33, 8.81], [9.85, 2.43, 8.25], [1.73, 2.74, 8.65], [5.05, 4.04, 1.5], [5.16, 6.34, 7.39], [8.75, 8.53, 4.72], [9.24, 2.84, 5.59], [5.06, 4.65, 5.09], [0.54, 0.17, 7.52], [7.82, 0.4, 9.7], [6.28, 0.17, 5.89], [4.56, 8.56, 6.11], [10.02, 7.47, 7.06], [8.47, 5.47, 4.44], [1.31, 2.43, 5.97], [5.57, 10.19, 8.74], [5.89, 6.95, 1.97], [6.93, 2.86, 6.7], [6.6, 1.69, 1.44], [2.65, 3.02, 3.32], [1.56, 5.93, 8.42], [4.0, 6.07, 10.42], [4.25, 2.4, 7.04], [0.08, 2.35, 3.47], [8.22, 3.08, 10.48], [8.91, 8.18, 10.1], [5.96, 9.64, 3.5], [3.01, 8.51, 1.23], [4.58, 10.71, 1.49], [2.46, 3.82, 0.42], [8.43, 3.53, 2.53], [9.28, 0.89, 1.43], [5.73, 4.2, 9.01], [10.67, 3.01, 0.3], [6.39, 7.16, 9.4], [5.56, 2.36, 4.29], [5.13, 1.93, 10.04], [0.84, 10.34, 4.48], [1.33, 6.46, 0.8], [2.83, 0.31, 9.72], [10.58, 8.96, 1.68], [7.36, 5.28, 0.27], [3.13, 10.61, 6.89], [8.06, 0.83, 3.78], [10.07, 5.35, 9.93], [8.69, 6.68, 1.88]], "Sn": [[7.9, 1.4, 5.66], [5.26, 8.32, 8.07], [1.23, 3.01, 1.83], [6.3, 3.43, 0.04], [4.51, 6.57, 5.43], [9.45, 1.55, 10.16], [2.82, 9.45, 5.24], [1.98, 7.18, 2.55], [9.27, 4.67, 0.89], [1.77, 1.48, 4.31], [6.83, 9.05, 5.19], [7.3, 7.31, 0.5], [9.94, 4.12, 4.2], [2.32, 7.05, 9.93], [4.86, 8.7, 2.12], [2.0, 9.85, 8.37], [1.05, 6.52, 6.49], [5.98, 0.23, 10.66]], "Zn": [[4.41, 3.78, 3.39], [3.48, 2.13, 9.06], [10.69, 10.73, 2.55], [5.19, 0.72, 3.37], [10.32, 9.54, 5.95], [7.15, 6.14, 3.26], [7.83, 10.06, 8.12], [9.69, 7.75, 3.16], [0.93, 4.27, 9.53], [8.66, 6.7, 5.9], [9.54, 6.74, 8.76], [4.89, 0.57, 7.18], [2.72, 10.64, 0.84], [8.87, 3.87, 7.21]]}}, "density": {"method": "The volume that VASP's r²SCAN+rVV10 gave after the learned potential's quench.", "known_error": "It was 4% from the measured density (root mean square) in 45 oxide glasses and dense films.", "g_per_cm3": 6.02}, "thermal_conductivity": {"method": "Calculated by the harmonic theory of Allen and Feldman, in r²SCAN+rVV10 without spin, by our plane-wave PAW DFT code. That relaxed the cell's atoms again at its volume, to 0.003 eV/Å, and found its force constants by perturbation theory, at 500 eV and Γ. They were interpolated to 4×4×4 wavevectors, with the long-ranged forces of the Born charges. A mode's diffusivity sums its couplings to the others by the heat flux, and we gave that sum's delta function a Gaussian's standard deviation of 1 meV, which is four spacings of the lower half of the modes. The modes have Bose–Einstein statistics, and the structure is frozen at every temperature. Anharmonicity, the long free paths of sound waves, any electrons' heat and a film's interfaces are left out.", "known_error": "It usually reads low, and it failed its check on films. For about 55 bulk oxide glasses at room temperature, it gave a median 0.8 of the measured value, and 0.65 to 1.1 for eight in ten. About a quarter of those were measured as diffusivities, which we multiplied by our own heat capacities. For 19 oxide and nitride films the median was 0.8 too, but that range was 0.5 to 1.6, and it predicted the changes between one laboratory's films no better than assuming none. In–Zn and In–Ga–Zn oxides read 0.45 to 0.75, and no oxide of Hf or Zr could be checked. Other temperatures are nearly unchecked, and the cold values can be much lower still, as Si₃N₄'s was at 100 K.", "at_300_k_w_per_m_k": 0.786, "along_x_y_and_z_at_300_k_w_per_m_k": [0.779, 0.806, 0.772], "by_temperature_w_per_m_k": {"100 K": 0.453, "150 K": 0.591, "200 K": 0.682, "250 K": 0.743, "300 K": 0.786, "400 K": 0.838, "500 K": 0.867, "600 K": 0.885}}, "dielectric_response": {"method": "Perturbation theory in r²SCAN+rVV10 by our DFT code, on a shifted 2×2×2 mesh, with the ions' part from the harmonic modes at Γ. One soft mode can dominate that part in a cell.", "known_error": "These weren't themselves checked against measurements. In 356 oxide cells both constants were a median 2% above those of a method in VASP, whose static constant erred by about 25% against measured oxides. That one was 1.6 to 1.8 times too high for five of nine films with much La or Zr, and only 0.4 to 0.6 of the four highest measured constants, those of Nb₂O₅, SrTa₂O₆, LaLuO₃ and a bismuth borate.", "electronic_dielectric_constant": 4.04, "static_dielectric_constant": 17.5, "mean_born_charges_e": {"Ge": 3.39, "O": -2.01, "Sn": 4.04, "Zn": 2.25}}, "run_times": ["r²SCAN+rVV10 relaxation, perturbation theory with a field and Allen–Feldman sums in our DFT code (100 atoms): 520 s on 16 vCPUs (AMD EPYC)."]}